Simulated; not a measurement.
{"formula": "IrGe2", "space_group": "C2/m", "property": "surface energy and work function", "of": {"face": "(0 0 1)", "termination": "Ge, with Ir at 0.59 Å beneath it as cut"}, "method": {"name": "r²SCAN on a slab", "program": "dft", "known_error": "In our r²SCAN tests, work functions were 0.2 eV too low on average and up to 0.7 (37 faces of 16 crystals), and five elements' mean surface energies within 21% of measurement; compounds' are untested."}, "notes": ["The surface stress is rough: in our test on one face of a metal, it went from 0.8 to 1.9 N/m with the mesh and the thickness.", "The cut breaks 26.1 Ir–Ge (2.77 Å), 6.5 Ge–Ge (2.83 Å) and 6.5 Ir–Ir (2.84 Å) bonds per nm², for the two new faces together.", "The slab is bare and stoichiometric. A learned potential (PET-OMat) chose its cut and starting positions, from which r²SCAN relaxed it. A reconstruction may have been missed, and no other thickness was tried.", "The values leave out spin–orbit coupling."], "structure": {"cell": {"a": 8.584, "b": 3.571, "c": 7.456, "beta": 120.45}, "sites": [["Ir", "4i", 0.1552, 0, 0.2022], ["Ge", "4i", 0.1569, 0, 0.5479], ["Ge", "4i", 0.4062, 0, 0.1104]], "relaxed_in": "r²SCAN", "starting_structure": "a calculated one from the Alexandria database", "slab": {"atoms": 12, "thickness_A": 12.9, "surface_cell": {"a": 3.57, "b": 4.65, "gamma": 112.6}}}, "values": {"surface_energy_J_per_m2": 1.24, "work_function_eV": 4.95, "tensile_surface_stress_averaged_over_directions_N_per_m": 2.4, "outer_atoms_move_out_from_slab_middle_A": {"Ge": -0.1}}, "ground_state": {"method": "r²SCAN", "program": "dft", "energy_above_hull_meV_per_atom": 39, "magnetic_order": "none"}, "run_times": {"this_property": ["The learned potential PET-OMat, first guess at the structure, which DFT may not use (6 atoms): 7 s on 4 vCPUs (AMD EPYC).", "The learned potential PET-OMat, screening and relaxations of candidate slabs, 3 runs (at most 112 atoms): from 63 s (1 face) to 2.5 min (13 faces) on 16 vCPUs, summing to 4.9 min.", "r²SCAN relaxation in a fixed cell, 4 runs (cell with vacuum): from 15 s (12 atoms, 121 k-points, 5 steps) to 51 s (36 atoms, 25 k-points, 7 steps) on 16 vCPUs (AMD EPYC), summing to 2.6 min.", "r²SCAN single point, 7 runs: from 16 s (12 atoms, 256 k-points, cell with vacuum) to 59 s (36 atoms, 56 k-points, cell with vacuum) on 16 vCPUs (AMD EPYC), summing to 4.4 min.", "Together these used 3.2 vCPU-hours.", "These runs were for 4 cuts of its faces together."]}}